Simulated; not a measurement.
{"formula": "ScMoGe", "space_group": "Pnma", "property": "plasma frequency and Fermi velocity", "method": {"name": "r²SCAN", "program": "The DFT code and BoltzTraP2 26.3.1", "known_error": "In our tests on 28 metals, its plasma frequencies missed the measured ones by 13% in the median and were mostly too high, most of all in the magnets Fe and FeSn, at 1.7 and 2.6 times the measured."}, "notes": ["BoltzTraP2 interpolated the bands from 180 irreducible k-points. The sums over the Fermi surface are at 300 K, without spin–orbit coupling. The plasma frequency is Drude's, unscreened. All electrons are taken to have one mean free path λ, which isn't calculated. Correlations that make electrons heavier are left out."], "values": {"plasma_frequency_eV": 2.98, "rms_fermi_velocity_1e5_m_per_s": 3.67, "resistivity_times_mean_free_path_1e-16_ohm_m2": 21.1, "lowest_plasma_frequency_eV": 2.43, "highest_plasma_frequency_eV": 3.57, "resistivity_times_mean_free_path_along_best_axis_1e-16_ohm_m2": 14.1, "resistivity_times_mean_free_path_along_worst_axis_1e-16_ohm_m2": 34.2}, "structure": {"cell": {"a": 7.077, "b": 3.567, "c": 8.305}, "sites": [["Sc", "4c", 0.05, 0.25, 0.1651], ["Mo", "4c", 0.1206, 0.25, 0.5555], ["Ge", "4c", 0.2491, 0.25, 0.8594]], "relaxed_in": "r²SCAN", "starting_structure": "a calculated one from the Open Quantum Materials Database"}, "ground_state": {"method": "r²SCAN", "program": "dft", "energy_above_hull_meV_per_atom": 0, "magnetic_order": "none"}, "notes_on_the_results": {"notes": ["The plasma frequency is 3.57 eV along b, 2.85 along c and 2.43 along a, with a root mean square of 2.98. On their own k-mesh, these sums have 0.44 states per eV and atom at the Fermi level.", "The resistivity times λ is 14.1 × 10⁻¹⁶ Ω m² along b, 23.6 along c and 34.2 along a, with a harmonic mean of 21.1."]}, "run_times": {"this_property": ["r²SCAN single point with band energies, 3 runs (12 atoms, 216 k-points): from 9 s (bands at 75 k-points) to 21 s (bands at 320 k-points) on 16 vCPUs (AMD EPYC), summing to 42 s.", "BoltzTraP2, band interpolation and Boltzmann transport, 2 runs (12 atoms, 6 bands): 3 s (75 irreducible k-points) and 3 s (180 irreducible k-points) on 4 vCPUs (Intel Xeon).", "Together these used 12 vCPU-minutes."]}}